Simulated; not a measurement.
{"series": "Wet etching by HF, with 3 further water molecules: Si–NH₂, with NH₂ or NHSiH₃ on the centre", "what_changes": "the number of NHSiH₃ groups on the centre", "about": "These values are gathered from the members' own records, and the series may have further members that aren't given here. A pair of members is compared in the methods that have both. The methods disagree on it if two put it in opposite orders, each by more than any stated margin, and it's otherwise too close to tell if one is within that margin. Signs are counted likewise. A percentage is null where the mean size is within the margin. Agreement between methods doesn't show that they're right.", "quantities": [{"quantity": "the free-energy barrier at 25 °C, in kJ/mol, as the largest rise from the separate reactants, their complex or an intermediate", "methods_and_checks": ["Each cluster is a free molecule, whose name gives the bond that breaks after a dash, or as atoms 1 and 2 of its SMILES, and one step's rate isn't a film's etch rate. The functionals' values are def2-TZVPD single points by PySCF 2.15.1, in SMD water unless another continuum is named, on B3LYP-D4's structures, which a learned potential proposed, and with B3LYP-D4's vibrations. Any CCSD(T) is Psi4 1.11's DLPNO, with MP2's correction to the basis limit and ωB97M-V's solvation. The separate reactants are the cluster alone, and the etchant with its waters, each at 1 mol/L but for water, which is pure. Every method's barrier is along the path whose top is the lowest found by ωB97M-V, though it may start from a minimum beside that path, and every method's highest free energy is on that same path, which needn't be the lowest by the other methods. These calculations missed their check against measurements. ωB97M-V's barriers are 13 kJ/mol (17%) off on average for molecules in water, and order 49 of 53 clearly different pairs rightly, but its differences are about as far off as the measured ones are large. Against films' etch rates it's 27 kJ/mol (30%) off for Si, Ge and their compounds, and 44 (54%) too low for metals' oxides. It orders only 24 of 35 clear pairs of films rightly, and wrongly makes nitride faster than silica in dilute HF, and Ge slower than Si in H₂O₂."], "members": [{"member": "Si(NH₂)₃–NH₂", "note": "Associative.", "ωB97M-V": 16.5, "PBE0-D3(BJ)": 21.1, "r²SCAN-D4": 20.8, "LC-ωPBE-D3(BJ)": 23.4, "CCSD(T)": 17.4, "ωB97M-V in C-PCM": 19.0}, {"member": "Si(NHSiH₃)(NH₂)₂–NH₂", "note": "Associative.", "ωB97M-V": 19.5, "PBE0-D3(BJ)": 23.8, "r²SCAN-D4": 22.4, "LC-ωPBE-D3(BJ)": 28.9, "CCSD(T)": 21.0, "ωB97M-V in C-PCM": 21.6}, {"member": "Si(NHSiH₃)₂(NH₂)–NH₂", "note": "Associative.", "ωB97M-V": 19.1, "PBE0-D3(BJ)": 25.9, "r²SCAN-D4": 24.4, "LC-ωPBE-D3(BJ)": 26.4, "CCSD(T)": 20.9, "ωB97M-V in C-PCM": 26.2}, {"member": "Si(NHSiH₃)₃–NH₂", "note": "Associative.", "ωB97M-V": 21.1, "PBE0-D3(BJ)": 25.5, "r²SCAN-D4": 24.9, "LC-ωPBE-D3(BJ)": 25.9, "CCSD(T)": 23.2, "ωB97M-V in C-PCM": 24.3}], "agreement": {"margin": 4.0, "all methods": {"on_each_member's_sign": {"agree": 4, "disagree": 0}, "on_each_pair's_order": {"agree": 0, "disagree": 0, "too_close_to_tell": 6}}, "PBE0-D3(BJ) against ωB97M-V": {"on_each_member's_sign": {"agree": 4, "disagree": 0}, "on_each_pair's_order": {"agree": 1, "disagree": 0, "too_close_to_tell": 5}, "mean_difference": 5.02, "mean_absolute_difference_as_percent_of_the_mean_size": 26.4, "mean_absolute_difference_in_changes_between_members_as_percent_of_their_mean_size": null}, "r²SCAN-D4 against ωB97M-V": {"on_each_member's_sign": {"agree": 4, "disagree": 0}, "on_each_pair's_order": {"agree": 1, "disagree": 0, "too_close_to_tell": 5}, "mean_difference": 4.07, "mean_absolute_difference_as_percent_of_the_mean_size": 21.4, "mean_absolute_difference_in_changes_between_members_as_percent_of_their_mean_size": null}, "LC-ωPBE-D3(BJ) against ωB97M-V": {"on_each_member's_sign": {"agree": 4, "disagree": 0}, "on_each_pair's_order": {"agree": 0, "disagree": 0, "too_close_to_tell": 6}, "mean_difference": 7.1, "mean_absolute_difference_as_percent_of_the_mean_size": 37.3, "mean_absolute_difference_in_changes_between_members_as_percent_of_their_mean_size": null}, "CCSD(T) against ωB97M-V": {"on_each_member's_sign": {"agree": 4, "disagree": 0}, "on_each_pair's_order": {"agree": 1, "disagree": 0, "too_close_to_tell": 5}, "mean_difference": 1.57, "mean_absolute_difference_as_percent_of_the_mean_size": 8.3, "mean_absolute_difference_in_changes_between_members_as_percent_of_their_mean_size": null}, "ωB97M-V in C-PCM against ωB97M-V": {"on_each_member's_sign": {"agree": 4, "disagree": 0}, "on_each_pair's_order": {"agree": 1, "disagree": 0, "too_close_to_tell": 5}, "mean_difference": 3.72, "mean_absolute_difference_as_percent_of_the_mean_size": 19.6, "mean_absolute_difference_in_changes_between_members_as_percent_of_their_mean_size": null}}}, {"quantity": "the path's highest free energy above the separate reactants at 25 °C, in kJ/mol", "methods_and_checks": ["Each cluster is a free molecule, whose name gives the bond that breaks after a dash, or as atoms 1 and 2 of its SMILES, and one step's rate isn't a film's etch rate. The functionals' values are def2-TZVPD single points by PySCF 2.15.1, in SMD water unless another continuum is named, on B3LYP-D4's structures, which a learned potential proposed, and with B3LYP-D4's vibrations. Any CCSD(T) is Psi4 1.11's DLPNO, with MP2's correction to the basis limit and ωB97M-V's solvation. The separate reactants are the cluster alone, and the etchant with its waters, each at 1 mol/L but for water, which is pure. Every method's barrier is along the path whose top is the lowest found by ωB97M-V, though it may start from a minimum beside that path, and every method's highest free energy is on that same path, which needn't be the lowest by the other methods. These calculations missed their check against measurements. ωB97M-V's barriers are 13 kJ/mol (17%) off on average for molecules in water, and order 49 of 53 clearly different pairs rightly, but its differences are about as far off as the measured ones are large. Against films' etch rates it's 27 kJ/mol (30%) off for Si, Ge and their compounds, and 44 (54%) too low for metals' oxides. It orders only 24 of 35 clear pairs of films rightly, and wrongly makes nitride faster than silica in dilute HF, and Ge slower than Si in H₂O₂."], "members": [{"member": "Si(NH₂)₃–NH₂", "ωB97M-V": 5.6, "PBE0-D3(BJ)": 9.3, "r²SCAN-D4": 3.0, "LC-ωPBE-D3(BJ)": 5.8, "CCSD(T)": 11.4, "ωB97M-V in C-PCM": 18.0}, {"member": "Si(NHSiH₃)(NH₂)₂–NH₂", "ωB97M-V": 7.4, "PBE0-D3(BJ)": 13.4, "r²SCAN-D4": 6.1, "LC-ωPBE-D3(BJ)": 9.2, "CCSD(T)": 14.4, "ωB97M-V in C-PCM": 21.6}, {"member": "Si(NHSiH₃)₂(NH₂)–NH₂", "ωB97M-V": 12.6, "PBE0-D3(BJ)": 18.2, "r²SCAN-D4": 11.2, "LC-ωPBE-D3(BJ)": 13.9, "CCSD(T)": 19.5, "ωB97M-V in C-PCM": 26.2}, {"member": "Si(NHSiH₃)₃–NH₂", "ωB97M-V": 16.1, "PBE0-D3(BJ)": 22.8, "r²SCAN-D4": 13.8, "LC-ωPBE-D3(BJ)": 19.7, "CCSD(T)": 23.2, "ωB97M-V in C-PCM": 24.3}], "agreement": {"margin": 4.0, "all methods": {"on_each_member's_sign": {"agree": 3, "disagree": 0, "too_close_to_tell": 1}, "on_each_pair's_order": {"agree": 3, "disagree": 0, "too_close_to_tell": 3}}, "PBE0-D3(BJ) against ωB97M-V": {"on_each_member's_sign": {"agree": 4, "disagree": 0}, "on_each_pair's_order": {"agree": 4, "disagree": 0, "too_close_to_tell": 2}, "mean_difference": 5.5, "mean_absolute_difference_as_percent_of_the_mean_size": 52.8, "mean_absolute_difference_in_changes_between_members_as_percent_of_their_mean_size": 25.6}, "r²SCAN-D4 against ωB97M-V": {"on_each_member's_sign": {"agree": 3, "disagree": 0, "too_close_to_tell": 1}, "on_each_pair's_order": {"agree": 4, "disagree": 0, "too_close_to_tell": 2}, "mean_difference": -1.9, "mean_absolute_difference_as_percent_of_the_mean_size": 18.2, "mean_absolute_difference_in_changes_between_members_as_percent_of_their_mean_size": 13.1}, "LC-ωPBE-D3(BJ) against ωB97M-V": {"on_each_member's_sign": {"agree": 4, "disagree": 0}, "on_each_pair's_order": {"agree": 4, "disagree": 0, "too_close_to_tell": 2}, "mean_difference": 1.72, "mean_absolute_difference_as_percent_of_the_mean_size": 16.5, "mean_absolute_difference_in_changes_between_members_as_percent_of_their_mean_size": 29.2}, "CCSD(T) against ωB97M-V": {"on_each_member's_sign": {"agree": 4, "disagree": 0}, "on_each_pair's_order": {"agree": 4, "disagree": 0, "too_close_to_tell": 2}, "mean_difference": 6.7, "mean_absolute_difference_as_percent_of_the_mean_size": 64.3, "mean_absolute_difference_in_changes_between_members_as_percent_of_their_mean_size": 10.9}, "ωB97M-V in C-PCM against ωB97M-V": {"on_each_member's_sign": {"agree": 4, "disagree": 0}, "on_each_pair's_order": {"agree": 3, "disagree": 0, "too_close_to_tell": 3}, "mean_difference": 12.1, "mean_absolute_difference_as_percent_of_the_mean_size": 116.1, "mean_absolute_difference_in_changes_between_members_as_percent_of_their_mean_size": 52.3}}}, {"quantity": "the free energy of the whole reaction with the neutral reagent, between separate molecules with no explicit water at 25 °C, in kJ/mol", "methods_and_checks": ["Each cluster is a free molecule, whose name gives the bond that breaks after a dash, or as atoms 1 and 2 of its SMILES, and one step's rate isn't a film's etch rate. The functionals' values are def2-TZVPD single points by PySCF 2.15.1, in SMD water unless another continuum is named, on B3LYP-D4's structures, which a learned potential proposed, and with B3LYP-D4's vibrations. Any CCSD(T) is Psi4 1.11's DLPNO, with MP2's correction to the basis limit and ωB97M-V's solvation. The separate reactants are the cluster alone, and the etchant with its waters, each at 1 mol/L but for water, which is pure.", "Against eight measured equilibria, ωB97M-V's net reactions are 28 kJ/mol (109%) too favourable for the four in which HF replaces a borate's OH, and 6 (47%) off on average for the rest.", "Against the NBS tables (Wagman et al., J. Phys. Chem. Ref. Data 11, Suppl. 2, 1982), ωB97M-V in SMD hydrates a lone HF 14 kJ/mol (43%) too weakly, and a water 4 kJ/mol (16%) too strongly, which by itself makes the side with HF too high."], "members": [{"member": "Si(NH₂)₃–NH₂", "ωB97M-V": -97.4, "PBE0-D3(BJ)": -93.3, "r²SCAN-D4": -100.8, "LC-ωPBE-D3(BJ)": -94.6, "CCSD(T)": -95.3, "ωB97M-V in C-PCM": -98.0}, {"member": "Si(NHSiH₃)(NH₂)₂–NH₂", "ωB97M-V": -93.9, "PBE0-D3(BJ)": -90.0, "r²SCAN-D4": -98.1, "LC-ωPBE-D3(BJ)": -90.7, "CCSD(T)": -92.8, "ωB97M-V in C-PCM": -95.0}, {"member": "Si(NHSiH₃)₂(NH₂)–NH₂", "ωB97M-V": -92.9, "PBE0-D3(BJ)": -88.8, "r²SCAN-D4": -96.0, "LC-ωPBE-D3(BJ)": -90.0, "CCSD(T)": -91.0, "ωB97M-V in C-PCM": -95.4}, {"member": "Si(NHSiH₃)₃–NH₂", "ωB97M-V": -90.6, "PBE0-D3(BJ)": -86.0, "r²SCAN-D4": -94.6, "LC-ωPBE-D3(BJ)": -86.3, "CCSD(T)": -90.5, "ωB97M-V in C-PCM": -92.6}], "agreement": {"margin": 4.0, "all methods": {"on_each_member's_sign": {"agree": 4, "disagree": 0}, "on_each_pair's_order": {"agree": 1, "disagree": 0, "too_close_to_tell": 5}}, "PBE0-D3(BJ) against ωB97M-V": {"on_each_member's_sign": {"agree": 4, "disagree": 0}, "on_each_pair's_order": {"agree": 2, "disagree": 0, "too_close_to_tell": 4}, "mean_difference": 4.18, "mean_absolute_difference_as_percent_of_the_mean_size": 4.5, "mean_absolute_difference_in_changes_between_members_as_percent_of_their_mean_size": null}, "r²SCAN-D4 against ωB97M-V": {"on_each_member's_sign": {"agree": 4, "disagree": 0}, "on_each_pair's_order": {"agree": 2, "disagree": 0, "too_close_to_tell": 4}, "mean_difference": -3.67, "mean_absolute_difference_as_percent_of_the_mean_size": 3.9, "mean_absolute_difference_in_changes_between_members_as_percent_of_their_mean_size": null}, "LC-ωPBE-D3(BJ) against ωB97M-V": {"on_each_member's_sign": {"agree": 4, "disagree": 0}, "on_each_pair's_order": {"agree": 2, "disagree": 0, "too_close_to_tell": 4}, "mean_difference": 3.3, "mean_absolute_difference_as_percent_of_the_mean_size": 3.5, "mean_absolute_difference_in_changes_between_members_as_percent_of_their_mean_size": null}, "CCSD(T) against ωB97M-V": {"on_each_member's_sign": {"agree": 4, "disagree": 0}, "on_each_pair's_order": {"agree": 2, "disagree": 0, "too_close_to_tell": 4}, "mean_difference": 1.3, "mean_absolute_difference_as_percent_of_the_mean_size": 1.4, "mean_absolute_difference_in_changes_between_members_as_percent_of_their_mean_size": null}, "ωB97M-V in C-PCM against ωB97M-V": {"on_each_member's_sign": {"agree": 4, "disagree": 0}, "on_each_pair's_order": {"agree": 1, "disagree": 0, "too_close_to_tell": 5}, "mean_difference": -1.55, "mean_absolute_difference_as_percent_of_the_mean_size": 1.7, "mean_absolute_difference_in_changes_between_members_as_percent_of_their_mean_size": null}}}]}